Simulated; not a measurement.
{"formula": "La3Au3Sb4", "space_group": "I-43d", "property": "relaxed structure and formation energy", "method": {"name": "r²SCAN+rVV10", "program": "our DFT code", "known_error": "On compounds with a large volume per atom in our tests, it missed measured formation enthalpies by 0.06 eV per atom and volumes by 1.7% on average. Its competing phases and elements may have used one too. Put on one zero, their energies agreed within 0.13 meV per atom in nine of ten, but about one magnetic run in fifty ended in another state."}, "notes": ["A learned potential took the relaxation's first steps, and DFT finished it. No distortion of lower symmetry was looked for, except any that an order of spins or orbitals brings, so the crystal may be unstable against one.", "The values with spin–orbit coupling rest on a further run, with no atom moved. All the others leave it out. In our tests on six compounds, our DFT code and VASP differed by 0.01 eV per atom on average in the coupling's effect on the formation energy.", "The hull is built from a list of measured and predicted phases of these elements, in the same method. Most of those were relaxed by a learned potential and then loosely by DFT, which in a few left the potential's cell as it was.", "In our tests the cohesive energies of 22 transition metals missed by 0.4 eV per atom on average, and a compound carries its elements' errors in proportion.", "The formation energy is relative to double hcp La, fcc Au and rhombohedral Sb.", "Our list of phases has no other structure of this formula, so none was compared.", "Without spin–orbit coupling, a narrow gap in r²SCAN+rVV10 of a compound of Sb, Te, Hg or Tl can be too wide as well as too narrow.", "With spin–orbit coupling a gap in r²SCAN+rVV10 is usually too narrow, so it needn't be nearer the real one than the gap without."], "caution": "Some of these results are doubtful; see the notes after them.", "values": {"formation_energy_eV_per_atom": -1.086, "energy_above_hull_meV_per_atom": 0, "cohesive_energy_eV_per_atom": 4.62, "band_gap_eV": 0.75, "gap_is_direct": false, "least_direct_gap_eV": 0.85, "density_g_per_cm3": 9.47, "volume_Å3_per_atom": 26.2, "magnetic_order": "none", "formation_energy_with_spin_orbit_eV_per_atom": -1.098, "band_gap_with_spin_orbit_eV": 0.64, "least_direct_gap_with_spin_orbit_eV": 0.73, "dimensions_of_bonding": 3, "is_polar": false, "nearest_neighbours_Å": {"Au–Sb": 2.84, "La–Au": 3.11}, "neighbours": {"La": "4 Au at 3.11 Å and 8 Sb (4 at 3.50 and 4 at 3.53 Å)", "Au": "4 Sb at 2.84 Å and 4 La at 3.11 Å", "Sb": "3 Au at 2.84 Å and 6 La (3 at 3.50 and 3 at 3.53 Å)"}, "shortest_distances_of_other_pairs_Å": {"Sb–Sb": 3.77}, "lowest_mixture_of_other_formulas": [{"formula": "LaAuSb", "space_group": "P6_3/mmc", "share_of_atoms": 0.6, "formation_energy_eV_per_atom": -1.109}, {"formula": "LaAuSb2", "space_group": "P4/nmm", "share_of_atoms": 0.4, "formation_energy_eV_per_atom": -0.874, "structure_is_from": "the Materials Project"}], "energy_above_that_mixture_meV_per_atom": -71}, "measured": ["Measured: band gap 0.15 eV (polycrystal, optical reflectivity).", "Measured: smallest direct gap 0.7 eV (polycrystal, optical reflectivity)."], "structure": {"cell": {"a": 10.158}, "sites": [["La", "12a", 0.375, 0, 0.25], ["Au", "12b", 0.875, 0, 0.25], ["Sb", "16c", 0.0846, 0.0846, 0.0846]], "relaxed_in": "r²SCAN+rVV10", "before_relaxation": {"source": "a calculated one from the Materials Project", "space_group": "I-43d", "cell": {"a": 10.203}, "sites": [["La", "12a", 0.375, 0, 0.25], ["Au", "12b", 0.875, 0, 0.25], ["Sb", "16c", 0.0843, 0.0843, 0.0843]]}}, "notes_on_the_results": {"notes": ["The relaxed crystal is itself among the listed phases, one from the Materials Project, and the Materials Project or the COD lists a sample in its space group.", "No moments survive from a start with parallel spins.", "The band gap is indirect, from a point near k = (0.34, 0, 0) to Γ. At their nearest, the two edges' k-points lie 0.21 Å⁻¹ apart. The least direct gap lies at Γ. Here k is in the reciprocal axes of the conventional cell.", "Its band edges weren't searched for again with spin–orbit coupling, so its gap with that may be too wide."]}, "run_times": {"relaxation_and_ground_state": ["Our DFT code, r²SCAN+rVV10 single point, 4 runs (20 atoms): from 14 s (3×3×3 k-mesh) to 35 s (128 k-points) on 4 vCPUs (AMD EPYC), summing to 1.8 min.", "Our DFT code, r²SCAN+rVV10 relaxation (20 atoms, 32 k-points, 4 steps): 15 s on 16 vCPUs (AMD EPYC).", "Our DFT code, r²SCAN+rVV10 single point with band energies, 3 runs (20 atoms, 4×4×4 k-mesh): from 12 s to 24 s (both of those: bands at 20 k-points) on 16 vCPUs (AMD EPYC), summing to 50 s.", "Our DFT code, r²SCAN+rVV10+SOC single point with band energies (20 atoms, 3×3×3 k-mesh, bands at 7 k-points): 35 s on 16 vCPUs (AMD EPYC).", "Together these used 34 vCPU-minutes."]}}